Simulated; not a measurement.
{"formula": "BaLaAuSe3", "space_group": "Cmcm", "property": "dielectric response", "method": {"name": "r²SCAN perturbation theory for the field, and r²SCAN+rVV10 finite displacements for the vibrations, at 0 K", "program": "dft", "known_error": "In our tests against measurements, in r²SCAN, electronic permittivities over 5, in transition metals' compounds, were typically 16% too high (12 crystals), and static ones under 20 in those compounds were 13% off (10, mostly measured at room temperature)."}, "notes": ["The indices and the reflectance, at normal incidence, hold well below the gap and above the vibrations, and the polarisability is by Clausius and Mossotti's relation. A single permittivity is a mean over directions, and the single index and the reflectance follow from the mean electronic permittivity. The principal indices are listed lowest first, and the birefringence is their spread.", "Tensors have x along a and y in the plane of a and b, and a Born tensor is that of the atom at its site's listed position, with a row for each direction of the field. An element's sites are numbered in the structure's order.", "The listed frequencies are harmonic, at Γ and transverse, with each degenerate set given once. Stability away from Γ wasn't calculated.", "The values leave out spin–orbit coupling.", "The remaining notes are on the crystal's structure and ground state.", "The gap in r²SCAN+rVV10 is typically 20 to 30% too narrow, by our tests."], "structure": {"cell": {"a": 4.333, "b": 14.15, "c": 11.041}, "sites": [["Ba", "4c", 0, 0.2496, 0.25], ["La", "4a", 0, 0, 0], ["Au", "4c", 0, 0.5336, 0.25], ["Se", "4c", 0, 0.9194, 0.25], ["Se", "8f", 0, 0.3569, 0.5598]], "relaxed_in": "r²SCAN+rVV10", "starting_structure": "a calculated one from the Open Quantum Materials Database"}, "values": {"static_permittivity": 16.4, "electronic_permittivity": 7.15, "ionic_permittivity": 9.21, "refractive_index": 2.67, "principal_refractive_indices": [2.564, 2.709, 2.745], "birefringence": 0.181, "reflectance_below_the_gap": 0.208, "electronic_polarisability_Å3_per_formula_unit": 27.1, "static_permittivity_tensor": [[18.7, 0, 0], [0, 13.0, 0], [0, 0, 17.4]], "electronic_permittivity_tensor": [[7.53, 0, 0], [0, 6.57, 0], [0, 0, 7.34]], "born_charges_e": [{"site": "Ba", "mean": 2.98, "tensor": [[2.77, 0, 0], [0, 3.56, 0], [0, 0, 2.62]]}, {"site": "La", "mean": 3.79, "tensor": [[4.33, 0, 0], [0, 2.4, 0.49], [0, 0.57, 4.63]]}, {"site": "Au", "mean": 0.73, "tensor": [[0.92, 0, 0], [0, 0.73, 0], [0, 0, 0.54]]}, {"site": "Se1", "mean": -2.62, "tensor": [[-2.64, 0, 0], [0, -2.18, 0], [0, 0, -3.04]]}, {"site": "Se2", "mean": -2.44, "tensor": [[-2.69, 0, 0], [0, -2.26, 0.21], [0, 0.34, -2.37]]}], "infrared_active_frequencies_cm-1": [21, 42, 55, 58, 81, 86, 99, 114, 126, 129, 134, 155, 160, 164, 166, 173], "permittivity_that_each_adds": [0.94, 0.7, 0.03, 0.04, 0.01, 0.41, 1.25, 0.12, 2.62, 1.71, 0.16, 0.59, 0.17, 0.13, 0.31, 0.01], "other_optical_frequencies_cm-1": [22, 41, 50, 53, 59, 65, 81, 116, 121, 121, 130, 132, 137, 144, 161, 170, 173], "highest_polar_longitudinal_frequency_cm-1": 198}, "ground_state": {"method": "r²SCAN+rVV10", "program": "dft", "energy_above_hull_meV_per_atom": 9, "magnetic_order": "none"}, "notes_on_the_results": {"notes": ["Of the 9.21 that the ions add to the mean permittivity, 2.62 comes from the vibration at 126 cm⁻¹ (kinetic energy 52% Se and 39% La), 1.71 from that at 129 cm⁻¹ (56% Se and 38% La) and 1.25 from that at 99 cm⁻¹ (68% Ba and 23% Se). The lowest vibration that adds 0.1 or more is at 21 cm⁻¹ (68% Au, 17% Se and 11% La), and adds 0.94. The polar vibrations' mean frequency, weighted by what each adds and taken over inverse squares, is 55 cm⁻¹.", "The lowest optical vibration's kinetic energy is 68% Au, 17% Se and 11% La, and the highest one's 55% Se and 39% La.", "The structure's symmetry forbids piezoelectricity."]}, "run_times": {"this_property": ["r²SCAN+rVV10 finite-difference Γ-point phonons with their ground state (12 atoms, 81 k-points): 2.1 min on 16 vCPUs (AMD EPYC).", "r²SCAN DFPT permittivity and Born charges with their ground state (12 atoms, 81 k-points, further k-points of its own for the field's response): 73 s on 16 vCPUs (AMD EPYC).", "Together these used 53 vCPU-minutes."]}}